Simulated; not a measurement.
{"formula": "ScGa(BO3)2", "space_group": "R-3", "property": "band gap under pressure", "method": {"name": "r²SCAN, from cells of slightly less and more volume with the shape and atoms relaxed, at 0 K", "program": "dft", "known_error": "In our tests of r²SCAN on nine mostly stiff crystals without moments, the gap's dE/d ln V was on average 1.0 eV from the measured one and its dE/dP 7 meV per GPa, though a soft crystal's error per GPa can be many times that."}, "notes": ["The remaining notes are on the crystal's structure and ground state.", "The gap in r²SCAN is typically 20 to 30% too narrow, by our tests."], "values": {"gap_slope_with_pressure_meV_per_GPa": 29.9, "gap_slope_with_log_volume_eV": -5.64, "least_direct_gap_slope_with_log_volume_eV": -5.62, "hydrostatic_bulk_modulus_GPa": 188}, "structure": {"cell": {"a": 4.659, "c": 14.808}, "sites": [["Sc", "3a", 0, 0, 0], ["Ga", "3b", 0, 0, 0.5], ["B", "6c", 0, 0, 0.2442], ["O", "18f", 0.0129, 0.3018, 0.2461]], "relaxed_in": "r²SCAN", "starting_structure": "a calculated one, made by putting other elements into a structure from the Materials Project or the Crystallography Open Database and relaxing it with the learned potential PET-OMat"}, "ground_state": {"method": "r²SCAN", "program": "dft", "energy_above_hull_meV_per_atom": 0, "band_gap_eV": 5.04, "magnetic_order": "none"}, "notes_on_the_results": {"notes": ["With 2% less and more volume (steps of 0.02 in ln V), and the shape and atoms relaxed, the pressure changes by +3.93 and −3.61 GPa, which is a bulk modulus of 188 GPa. Each 1% of volume changes a by 0.23% and c by 0.53%.", "The r²SCAN gap changes by +110 meV when squeezed and by −115 meV when stretched, so dE/d ln V is −5.64 eV and dE/dP is 29.9 meV per GPa.", "The least direct gap changes by +111 meV when squeezed and by −113 meV when stretched, so its dE/d ln V is −5.62 eV and its dE/dP is 29.8 meV per GPa."]}, "run_times": {"this_property": ["r²SCAN relaxation in a fixed cell, 5 runs (10 atoms, 448 k-points): from 5 s (1 step) to 12 s (4 steps) on 16 vCPUs (AMD EPYC), summing to 38 s.", "r²SCAN single point with band energies, 3 runs (10 atoms, 100 k-points, bands at 37 k-points): 8 to 9 s each on 4 vCPUs (AMD EPYC), summing to 25 s.", "Together these used 12 vCPU-minutes."]}}